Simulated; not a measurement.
{"formula": "Sb", "space_group": "R-3m", "property": "the elastic constants, and the bulk, shear and Young's moduli", "method": {"name": "small strains, starting from the crystal as relaxed in PBE+D3", "program": "our DFT code", "run_in": "PBE+D3", "as_run": ["Our DFT code strained the relaxed crystal, in PBE+D3."], "by_quantity": ["bulk modulus: PBE+D3, Hill's mean"], "in_general": "The cell is strained slightly along each independent direction, its atoms are relaxed, and the elastic constants are read from the stresses, in the ground state's own method and magnetic order. The moduli are Hill's means for a dense polycrystal at 0 K. They say how a perfect crystal gives at first, and nothing of when it yields or breaks. Our DFT code, VASP or ABINIT gives the forces and stresses, and our own scripts fit the constants to them. Outside our DFT code they also relax the atoms, and they correct VASP's stress for its cutoff."}, "notes": ["Our DFT code strained the relaxed crystal, in PBE+D3."], "caution": "Some of these results are doubtful; see the notes after them.", "values": {"bulk_modulus_in_GPa": 46, "shear_modulus_in_GPa": 32, "Young's_modulus_in_GPa": 78}, "structure": {"cell": {"a": 4.322, "c": 11.03}, "sites": [["Sb", "6c", 0, 0, 0.2364]], "relaxed_in": "PBE+D3", "starting_structure": "a measured one from the Crystallography Open Database"}, "notes_on_the_results": {"notes": ["Elastic constants in GPa (atoms relaxed under strains of about 2%, x along a and y in the plane of a and b): C₁₁ = 106, C₁₂ = 24.1, C₁₃ = 28.4, C₃₃ = 55.2, C₄₄ = 46.3, C₁₄ = −26.6.", "A polycrystal, by Hill's mean: bulk modulus 45.8 GPa, shear modulus 32.2 GPa, Young's modulus 78.4 GPa, Poisson's ratio 0.21. The crystal is so anisotropic that the mean is only a rough guide, since Reuss's and Voigt's bounds put the shear modulus between 25.3 and 39.2 GPa."]}, "run_times": {"this_calculation": ["Our DFT code, PBE+D3 relaxation in a fixed cell for the elastic constants, 4 runs (2 atoms, 19×19×19 k-mesh): from 21 s to 46 s (both of those: 5 steps) on 16 vCPUs, summing to 2.2 min."]}}